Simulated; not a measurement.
{"formula": "AgCuHgSiS4", "space_group": "I-4", "property": "point defect", "of": {"defect": "Ag on Hg's site"}, "method": {"name": "r²SCAN supercell at one k-point, searched from several starting structures in PBEsol, corrected for its size, and set against HSE06's band edges", "program": "VASP 6.6.1, with our DFT code for the band edges and the permittivity, and pydefect 0.10.1 for the correction", "known_error": "This sort of defect wasn't checked systematically, but donors' levels deeper than 0.1 eV were 0.4 eV from measured ones on average, and anion vacancies' 0.6 eV; formation energies were 0.5 eV off for Schottky and Frenkel pairs, nearly all in halides, and a like calculation of neutral oxygen vacancies was 0.8 eV off."}, "notes": ["Charges from +1 to −3 were calculated, in a supercell of 48 atoms whose images lie 10.3 Å apart. There, at one mean-value k-point, away from Γ, VASP relaxed 13 defect structures with PBEsol, and then, with r²SCAN, the best at each charge that the defect held. A relaxation stops, often at its first step in the second functional, once it is predicted to gain under 4 meV more in the first or 8 meV in the second, and that gain is counted. One that runs out of steps may have up to 50 meV left. The size correction (after Kumagai and Oba) uses a static permittivity of 10.4 to 15.5 by axis.", "Where Ag has a partly filled d or f shell, its levels are less sure, since r²SCAN misplaces such a shell.", "The remaining notes are on the crystal's structure and ground state.", "r²SCAN puts Cu's and Ag's filled d levels too high, so such a compound's gap is typically 0.6 to 1.1 eV too narrow, and can close."], "caution": "Some of these results are doubtful; see the notes after them.", "structure": {"cell": {"a": 5.574, "c": 10.657}, "sites": [["Ag", "2a", 0, 0, 0], ["Cu", "2b", 0, 0, 0.5], ["Hg", "2c", 0, 0.5, 0.25], ["Si", "2d", 0, 0.5, 0.75], ["S", "8g", 0.197, 0.2662, 0.6277]], "relaxed_in": "r²SCAN", "starting_structure": "a calculated one from the Open Quantum Materials Database"}, "values": {"host_band_gap_eV": 1.46, "stable_charges": [0, -1], "transition_levels": [{"charges": "0/-1", "above_valence_band_eV": 0.1, "below_conduction_band_eV": 1.36, "kind": "probably a shallow acceptor"}], "formation_energy_with_fermi_level_at_valence_band_top_eV": {"0": 0.85, "-1": 0.95}, "formation_energy_with_fermi_level_in_mid_gap_eV": 0.22, "growth_for_these_energies": {"favours_the_defect": "most", "chemical_potentials_from_elements_at_0_K_eV": {"Ag": -0.06, "Hg": 0.0}, "in_equilibrium_with": ["the phases into which the crystal would decompose, in its place", "solid Ag₂HgSiS₄ (structure by analogy)", "solid Cu₂HgSiS₄ from the Materials Project", "solid Cu₃SiS₄ from Alexandria"]}, "opposite_growth": {"chemical_potentials_from_elements_at_0_K_eV": {"Ag": -0.08, "Hg": 0.0}, "in_equilibrium_with": ["the phases into which the crystal would decompose, in its place", "elemental Hg", "solid Ag₂HgSiS₄ (structure by analogy)", "solid SiS₂ from the Materials Project", "solid HgS from the Materials Project"], "adds_to_formation_energy_eV": 0.02}, "unpaired_electrons": {"0": 1, "-1": 0}}, "ground_state": {"method": "r²SCAN", "program": "our DFT code", "energy_above_hull_meV_per_atom": 7, "magnetic_order": "none"}, "notes_on_the_results": {"notes": ["Aligned by the mean electrostatic potential, HSE06's valence-band top lies 0.65 eV below r²SCAN's, and its conduction-band bottom 0.20 eV above r²SCAN's, whose gap is 0.62 eV with the supercell's settings. These values leave out spin–orbit coupling, which narrows the ground state's gap by 0.03 eV. Unless it is said below, a deep level stays put while those edges move, so its depth changes by that edge's shift.", "At a charge of 0 the hole has a wide orbital made of the band's own states, so that hole's energy is counted from the valence-band top, and moves with it from r²SCAN to HSE06.", "At a charge of −1, it has 4 S at 2.56 Å, where Hg had 4 S at 2.60 Å. At a charge of 0, with one unpaired electron and 42% of the atoms' spin on five Cu, it has 4 S at 2.56 Å, where Hg had 4 S at 2.60 Å.", "These energies put the crystal 7 meV per atom above its competing phases of other formulas, which is within the functional's error, so it is taken as level with them, which narrows the chemical potentials' range or fixes them.", "With the Fermi level at the valence-band top, the formation energy is 1.04 eV at a charge of +1. By these runs that charge is never stable, and in a larger cell the defect may not keep it.", "With the Fermi level less than 0.51 eV below the conduction-band bottom its energy is below zero, so it would form until it had pushed the Fermi level back.", "The level (0/−1) is probably shallow, since nearly all of its depth is the correction for the cell's size. Only the nearest neighbours are listed, so longer bonds may be left out."]}, "run_times": {"this_property": ["Our DFT code, r²SCAN single point (8 atoms, 4×4×4 k-mesh): 6 s on 4 vCPUs (AMD EPYC).", "Our DFT code, HSE06 single point with band energies (8 atoms, 5×5×5 k-mesh, bands at 2 k-points): 60 s on 16 vCPUs (AMD EPYC).", "Our DFT code, r²SCAN single point with band energies (8 atoms, 128 k-points, bands at 4 k-points): 11 s on 4 vCPUs (AMD EPYC).", "Our DFT code, r²SCAN DFPT Γ-point phonons, permittivity and Born charges with their ground state (8 atoms, 245 k-points, 980-point k-mesh for the density and further k-points of its own for the field's response): 62 s on 16 vCPUs (AMD EPYC).", "pydefect, finite-size charge corrections, 13 runs: 2 s each on 4 vCPUs, summing to 26 s.", "Its runs, timed or not, include those on the perfect crystal, and any on an element, but not those behind its hull of competing phases."]}}